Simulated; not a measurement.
{"formula": "C34H20F4O2", "space_group": "P-1", "property": "band gap", "method": {"name": "HSE06, without phonons or spin–orbit coupling, but for the values that name the coupling", "program": "dft", "known_error": ""}, "notes": ["Coordinates of k are in the reciprocal axes of the conventional cell."], "values": {"band_gap_eV": 1.58, "gap_type": "direct", "valence_top_at": "zone-boundary point k = (0, 0.5, 0.5)", "conduction_bottom_at": "zone-boundary point k = (0, 0.5, 0.5)", "least_direct_gap_eV": 1.58, "band_gap_with_spin_orbit_eV": 1.58}, "structure": {"cell": {"a": 6.023, "b": 9.164, "c": 11.481, "alpha": 65.84, "beta": 87.04, "gamma": 88.38}, "sites": [["C", "2i", 0.0204, 0.2217, 0.4009], ["C", "2i", 0.0277, 0.1363, 0.2262], ["C", "2i", 0.0413, 0.6028, 0.1497], ["C", "2i", 0.0735, 0.6801, 0.2306], ["C", "2i", 0.0808, 0.3432, 0.6614], ["C", "2i", 0.129, 0.2084, 0.2944], ["C", "2i", 0.128, 0.2941, 0.4747], ["C", "2i", 0.1854, 0.9222, 0.7349], ["C", "2i", 0.1968, 0.8365, 0.5649], ["C", "2i", 0.1973, 0.6126, 0.054], ["C", "2i", 0.2661, 0.7719, 0.21], ["C", "2i", 0.2703, 0.429, 0.6307], ["C", "2i", 0.3008, 0.9083, 0.6329], ["C", "2i", 0.3182, 0.3794, 0.441], ["C", "2i", 0.3863, 0.7023, 0.0385], ["C", "2i", 0.4038, 0.4537, 0.5174], ["C", "2i", 0.4232, 0.7838, 0.1136], ["H", "2i", 0.1042, 0.4703, 0.8362], ["H", "2i", 0.1118, 0.1247, 0.1448], ["H", "2i", 0.1768, 0.5498, 0.9935], ["H", "2i", 0.2849, 0.8244, 0.4847], ["H", "2i", 0.2958, 0.2535, 0.2642], ["H", "2i", 0.2959, 0.832, 0.2714], ["H", "2i", 0.3174, 0.4823, 0.6938], ["H", "2i", 0.3995, 0.3958, 0.3504], ["H", "2i", 0.4681, 0.9542, 0.6071], ["H", "2i", 0.4268, 0.1473, 0.9016], ["O", "2i", 0.0091, 0.2714, 0.586], ["F", "2i", 0.2836, 0.9966, 0.7985], ["F", "2i", 0.4596, 0.2906, 0.0537]], "relaxed_in": "r²SCAN+rVV10", "starting_structure": "a measured one from the Crystallography Open Database"}, "ground_state": {"method": "r²SCAN+rVV10", "program": "dft", "energy_above_hull_meV_per_atom": 255, "band_gap_eV": 1.16, "magnetic_order": "none"}, "notes_on_the_results": {"notes": ["The valence bands are as high at the zone-boundary point k = (0, 0, 0.5), to within 0.01 eV.", "Spin–orbit coupling doesn't change the gap in r²SCAN on this structure, and so is taken not to change HSE06's."]}, "run_times": {"this_property": ["HSE06 single point with band energies (60 atoms, 24 k-points, bands at 4 k-points): 49 s on 32 vCPUs (Intel Xeon).", "r²SCAN single point, 2 runs (60 atoms): 15 s (24 k-points) and 52 s (72 k-points) on 16 vCPUs (Intel Xeon).", "r²SCAN single point with band energies, 2 runs (60 atoms, 24 k-points): 17 s (bands at 22 k-points) and 47 s (bands at 86 k-points) on 16 vCPUs (Intel Xeon).", "r²SCAN+SOC single point with band energies (60 atoms, 24 k-points, with a search for the band edges over many further k-points): 27 s on 16 vCPUs (Intel Xeon).", "Together these used 68 vCPU-minutes.", "Of these, the runs added for a study of the band edges with spin–orbit coupling (methods run: r²SCAN, r²SCAN+SOC) used 42 vCPU-minutes.", "A calculation may also rest on runs that weren't added for it."]}}